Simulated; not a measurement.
{"series": "added HF, on Si(110), with one H on each top Si atom", "what_changes": "the coverage", "about": "These values are gathered from the members' own records, and the series may have further members that aren't given here. A pair of members is compared in the methods that have both. The methods disagree on it if two put it in opposite orders, each by more than any stated margin, and it's otherwise too close to tell if one is within that margin. Signs are counted likewise. A percentage is null where the mean size is within the margin. Agreement between methods doesn't show that they're right.", "quantities": [{"quantity": "the mean energy of HF(g) → HF(surface, split or whole), in eV", "methods_and_checks": ["r²SCAN+rVV10, on the lowest structures that a search on learned potentials and DFT's relaxations found. A mean or a change counts from the starting surface. RPBE, rev-vdW-DF2 and HSE06 are single points on the r²SCAN+rVV10 structures and lattice, and of those only rev-vdW-DF2 has dispersion. The cell keeps the untreated lattice, so a modified layer can be strained. Energies have no zero-point, thermal or spin–orbit terms, and none is a barrier. Against measurements, r²SCAN+rVV10 overbound atoms on metals by a mean 12% of their bonds (28% for halogens), where RPBE erred by 5%, and its shifts of levels were off by 38%. Both missed our marks. No binding energy was checked on a semiconductor."], "members": [{"member": "0.8 per nm², or 1/6 for each (1×1) cell of the unreconstructed face", "note": "Back bonds broken in the cell: 1. Added atoms that lie beneath a neighbour: 0. Atoms other than H, N, O, S and halogens that lie over 1.2 Å from the starting places that they best match: 1 Si (up to 1.4 Å). Still whole: 0 of the 1 HF.", "r²SCAN+rVV10": -0.72, "RPBE": -0.4, "rev-vdW-DF2": -0.66, "HSE06": -0.52}, {"member": "1.6 per nm², or 1/3 for each (1×1) cell of the unreconstructed face", "note": "Back bonds broken in the cell: 3. Added atoms that lie beneath a neighbour: 0. Atoms other than H, N, O, S and halogens that lie over 1.2 Å from the starting places that they best match: 1 Si (up to 4.8 Å; 1 lifted by over 1.5 Å, and at most 2.1). Still whole: 0 of the 2 HF. New bonds among the surface's own atoms: 1 Si–Si.", "r²SCAN+rVV10": -1.09, "RPBE": -0.7, "rev-vdW-DF2": -0.98, "HSE06": -0.87}, {"member": "2.4 per nm², or 1/2 for each (1×1) cell of the unreconstructed face", "note": "Back bonds broken in the cell: 3. Added atoms that lie beneath a neighbour: 0. Atoms other than H, N, O, S and halogens that lie over 1.2 Å from the starting places that they best match: 2 Si (up to 4.0 Å; 1 lifted by over 1.5 Å, and at most 2.3). Still whole: 0 of the 3 HF.", "r²SCAN+rVV10": -1.04, "RPBE": -0.67, "rev-vdW-DF2": -0.93, "HSE06": -0.83}, {"member": "3.2 per nm², or 2/3 for each (1×1) cell of the unreconstructed face", "note": "Back bonds broken in the cell: 4. Added atoms that lie beneath a neighbour: 0. Atoms other than H, N, O, S and halogens that lie over 1.2 Å from the starting places that they best match: 2 Si (up to 3.9 Å; 2 lifted by over 1.5 Å, and at most 2.1). Still whole: 0 of the 4 HF.", "r²SCAN+rVV10": -1.07, "RPBE": -0.67, "rev-vdW-DF2": -0.96, "HSE06": -0.85}, {"member": "4.8 per nm², or 1 for each (1×1) cell of the unreconstructed face", "note": "Back bonds broken in the cell: 6. Added atoms that lie beneath a neighbour: 0. Atoms other than H, N, O, S and halogens that lie over 1.2 Å from the starting places that they best match: 4 Si (up to 4.0 Å; 4 lifted by over 1.5 Å, and at most 2.2). Still whole: 0 of the 6 HF.", "r²SCAN+rVV10": -1.18, "RPBE": -0.83, "rev-vdW-DF2": -1.07, "HSE06": -0.97}], "agreement": {"margin": 0.03, "all methods": {"on_each_member's_sign": {"agree": 5, "disagree": 0}, "on_each_pair's_order": {"agree": 7, "disagree": 0, "too_close_to_tell": 3}}, "RPBE against r²SCAN+rVV10": {"on_each_member's_sign": {"agree": 5, "disagree": 0}, "on_each_pair's_order": {"agree": 7, "disagree": 0, "too_close_to_tell": 3}, "mean_difference": 0.366, "mean_absolute_difference_as_percent_of_the_mean_size": 35.9, "mean_absolute_difference_in_changes_between_members_as_percent_of_their_mean_size": 20.6}, "rev-vdW-DF2 against r²SCAN+rVV10": {"on_each_member's_sign": {"agree": 5, "disagree": 0}, "on_each_pair's_order": {"agree": 8, "disagree": 0, "too_close_to_tell": 2}, "mean_difference": 0.1, "mean_absolute_difference_as_percent_of_the_mean_size": 9.8, "mean_absolute_difference_in_changes_between_members_as_percent_of_their_mean_size": 10.3}, "HSE06 against r²SCAN+rVV10": {"on_each_member's_sign": {"agree": 5, "disagree": 0}, "on_each_pair's_order": {"agree": 8, "disagree": 0, "too_close_to_tell": 2}, "mean_difference": 0.212, "mean_absolute_difference_as_percent_of_the_mean_size": 20.8, "mean_absolute_difference_in_changes_between_members_as_percent_of_their_mean_size": 5.2}}}, {"quantity": "the rise of the vacuum level over the slab's inside, in eV", "methods_and_checks": ["r²SCAN+rVV10, on the lowest structures that a search on learned potentials and DFT's relaxations found. A mean or a change counts from the starting surface. RPBE, rev-vdW-DF2 and HSE06 are single points on the r²SCAN+rVV10 structures and lattice, and of those only rev-vdW-DF2 has dispersion. The cell keeps the untreated lattice, so a modified layer can be strained. Energies have no zero-point, thermal or spin–orbit terms, and none is a barrier. Against measurements, r²SCAN+rVV10 overbound atoms on metals by a mean 12% of their bonds (28% for halogens), where RPBE erred by 5%, and its shifts of levels were off by 38%. Both missed our marks. No binding energy was checked on a semiconductor. A rebuilt layer's shift of levels depends on the structure that its search ended in, which all the methods share. In 76 such layers a second search moved it by a mean 22% (0.24 eV) in r²SCAN+rVV10, and by up to 2 eV, with a change of sign. It moved 78 plain overlayers' shifts by a mean 4%, and seven of those by 0.05 to 0.5 eV."], "members": [{"member": "0.8 per nm², or 1/6 for each (1×1) cell of the unreconstructed face", "r²SCAN+rVV10": 0.31, "RPBE": 0.29, "rev-vdW-DF2": 0.3, "HSE06": 0.32}, {"member": "1.6 per nm², or 1/3 for each (1×1) cell of the unreconstructed face", "r²SCAN+rVV10": 0.37, "RPBE": 0.35, "rev-vdW-DF2": 0.36, "HSE06": 0.39}, {"member": "2.4 per nm², or 1/2 for each (1×1) cell of the unreconstructed face", "r²SCAN+rVV10": 0.48, "RPBE": 0.46, "rev-vdW-DF2": 0.47, "HSE06": 0.51}, {"member": "3.2 per nm², or 2/3 for each (1×1) cell of the unreconstructed face", "r²SCAN+rVV10": 0.39, "RPBE": 0.38, "rev-vdW-DF2": 0.39, "HSE06": 0.42}, {"member": "4.8 per nm², or 1 for each (1×1) cell of the unreconstructed face", "r²SCAN+rVV10": 0.61, "RPBE": 0.6, "rev-vdW-DF2": 0.6, "HSE06": 0.66}], "agreement": {"margin": 0.03, "all methods": {"on_each_member's_sign": {"agree": 5, "disagree": 0}, "on_each_pair's_order": {"agree": 9, "disagree": 0, "too_close_to_tell": 1}}, "RPBE against r²SCAN+rVV10": {"on_each_member's_sign": {"agree": 5, "disagree": 0}, "on_each_pair's_order": {"agree": 9, "disagree": 0, "too_close_to_tell": 1}, "mean_difference": -0.016, "mean_absolute_difference_as_percent_of_the_mean_size": 3.7, "mean_absolute_difference_in_changes_between_members_as_percent_of_their_mean_size": 4.2}, "rev-vdW-DF2 against r²SCAN+rVV10": {"on_each_member's_sign": {"agree": 5, "disagree": 0}, "on_each_pair's_order": {"agree": 9, "disagree": 0, "too_close_to_tell": 1}, "mean_difference": -0.008, "mean_absolute_difference_as_percent_of_the_mean_size": 1.9, "mean_absolute_difference_in_changes_between_members_as_percent_of_their_mean_size": 2.8}, "HSE06 against r²SCAN+rVV10": {"on_each_member's_sign": {"agree": 5, "disagree": 0}, "on_each_pair's_order": {"agree": 9, "disagree": 0, "too_close_to_tell": 1}, "mean_difference": 0.028, "mean_absolute_difference_as_percent_of_the_mean_size": 6.5, "mean_absolute_difference_in_changes_between_members_as_percent_of_their_mean_size": 12.7}}}, {"quantity": "the energy to take off SiF₂(g), in eV", "methods_and_checks": ["r²SCAN+rVV10. Each value is one local removal from the lowest structure that a search found, with ligands from within 5 Å. What stays behind was only relaxed, so a value is an upper bound, and can jump by several eV between members with the atom that was within reach and how well its hole heals. All the methods share those structures, so their agreement doesn't make such a jump a trend in etching. None has been checked against a measurement. RPBE, rev-vdW-DF2 and HSE06 are single points on the r²SCAN+rVV10 structures and lattice, and of those only rev-vdW-DF2 has dispersion. The cell keeps the untreated lattice, so a modified layer can be strained. Energies have no zero-point, thermal or spin–orbit terms, and none is a barrier."], "members": [{"member": "1.6 per nm², or 1/3 for each (1×1) cell of the unreconstructed face", "note": "Bonds cut: 1 Si–Si and 1 Si–H. It had 2 of its 2 ligands already.", "r²SCAN+rVV10": 1.83, "RPBE": 1.08, "rev-vdW-DF2": 1.47, "HSE06": 1.47}, {"member": "2.4 per nm², or 1/2 for each (1×1) cell of the unreconstructed face", "note": "Bonds cut: 1 Si–Si and 1 Si–F. It had 2 of its 2 ligands already.", "r²SCAN+rVV10": 2.03, "RPBE": 1.27, "rev-vdW-DF2": 1.63, "HSE06": 1.71}, {"member": "3.2 per nm², or 2/3 for each (1×1) cell of the unreconstructed face", "note": "Bonds cut: 1 Si–F and 1 Si–Si. It had 2 of its 2 ligands already.", "r²SCAN+rVV10": 2.22, "RPBE": 1.42, "rev-vdW-DF2": 1.81, "HSE06": 1.85}, {"member": "4.8 per nm², or 1 for each (1×1) cell of the unreconstructed face", "note": "Bonds cut: 1 Si–Si and 1 Si–F. It had 2 of its 2 ligands already.", "r²SCAN+rVV10": 2.21, "RPBE": 1.36, "rev-vdW-DF2": 1.81, "HSE06": 1.8}], "agreement": {"margin": 0.03, "all methods": {"on_each_member's_sign": {"agree": 4, "disagree": 0}, "on_each_pair's_order": {"agree": 5, "disagree": 0, "too_close_to_tell": 1}}, "RPBE against r²SCAN+rVV10": {"on_each_member's_sign": {"agree": 4, "disagree": 0}, "on_each_pair's_order": {"agree": 5, "disagree": 0, "too_close_to_tell": 1}, "mean_difference": -0.79, "mean_absolute_difference_as_percent_of_the_mean_size": 38.1, "mean_absolute_difference_in_changes_between_members_as_percent_of_their_mean_size": 25.2}, "rev-vdW-DF2 against r²SCAN+rVV10": {"on_each_member's_sign": {"agree": 4, "disagree": 0}, "on_each_pair's_order": {"agree": 5, "disagree": 0, "too_close_to_tell": 1}, "mean_difference": -0.393, "mean_absolute_difference_as_percent_of_the_mean_size": 18.9, "mean_absolute_difference_in_changes_between_members_as_percent_of_their_mean_size": 11.1}, "HSE06 against r²SCAN+rVV10": {"on_each_member's_sign": {"agree": 4, "disagree": 0}, "on_each_pair's_order": {"agree": 5, "disagree": 0, "too_close_to_tell": 1}, "mean_difference": -0.365, "mean_absolute_difference_as_percent_of_the_mean_size": 17.6, "mean_absolute_difference_in_changes_between_members_as_percent_of_their_mean_size": 20.7}}}, {"quantity": "the energy to take off SiF₃(g), in eV", "methods_and_checks": ["r²SCAN+rVV10. Each value is one local removal from the lowest structure that a search found, with ligands from within 5 Å. What stays behind was only relaxed, so a value is an upper bound, and can jump by several eV between members with the atom that was within reach and how well its hole heals. All the methods share those structures, so their agreement doesn't make such a jump a trend in etching. None has been checked against a measurement. RPBE, rev-vdW-DF2 and HSE06 are single points on the r²SCAN+rVV10 structures and lattice, and of those only rev-vdW-DF2 has dispersion. The cell keeps the untreated lattice, so a modified layer can be strained. Energies have no zero-point, thermal or spin–orbit terms, and none is a barrier."], "members": [{"member": "2.4 per nm², or 1/2 for each (1×1) cell of the unreconstructed face", "note": "Bonds cut: 1 Si–Si. It had 3 of its 3 ligands already. With the rest in its lowest known form it would be 2.45 eV in r²SCAN+rVV10.", "r²SCAN+rVV10": 3.08, "RPBE": 2.49, "rev-vdW-DF2": 3.04, "HSE06": 2.91}, {"member": "3.2 per nm², or 2/3 for each (1×1) cell of the unreconstructed face", "note": "Bonds cut: 1 Si–Si. It had 3 of its 3 ligands already.", "r²SCAN+rVV10": 3.02, "RPBE": 2.39, "rev-vdW-DF2": 2.95, "HSE06": 2.82}, {"member": "4.8 per nm², or 1 for each (1×1) cell of the unreconstructed face", "note": "Bonds cut: 1 Si–Si. It had 3 of its 3 ligands already.", "r²SCAN+rVV10": 3.02, "RPBE": 2.33, "rev-vdW-DF2": 2.96, "HSE06": 2.76}], "agreement": {"margin": 0.03, "all methods": {"on_each_member's_sign": {"agree": 3, "disagree": 0}, "on_each_pair's_order": {"agree": 2, "disagree": 0, "too_close_to_tell": 1}}, "RPBE against r²SCAN+rVV10": {"on_each_member's_sign": {"agree": 3, "disagree": 0}, "on_each_pair's_order": {"agree": 2, "disagree": 0, "too_close_to_tell": 1}, "mean_difference": -0.637, "mean_absolute_difference_as_percent_of_the_mean_size": 20.9, "mean_absolute_difference_in_changes_between_members_as_percent_of_their_mean_size": 166.7}, "rev-vdW-DF2 against r²SCAN+rVV10": {"on_each_member's_sign": {"agree": 3, "disagree": 0}, "on_each_pair's_order": {"agree": 2, "disagree": 0, "too_close_to_tell": 1}, "mean_difference": -0.0567, "mean_absolute_difference_as_percent_of_the_mean_size": 1.9, "mean_absolute_difference_in_changes_between_members_as_percent_of_their_mean_size": 50.0}, "HSE06 against r²SCAN+rVV10": {"on_each_member's_sign": {"agree": 3, "disagree": 0}, "on_each_pair's_order": {"agree": 2, "disagree": 0, "too_close_to_tell": 1}, "mean_difference": -0.21, "mean_absolute_difference_as_percent_of_the_mean_size": 6.9, "mean_absolute_difference_in_changes_between_members_as_percent_of_their_mean_size": 150.0}}}, {"quantity": "the energy to take off SiF₄(g), in eV", "methods_and_checks": ["r²SCAN+rVV10. Each value is one local removal from the lowest structure that a search found, with ligands from within 5 Å. What stays behind was only relaxed, so a value is an upper bound, and can jump by several eV between members with the atom that was within reach and how well its hole heals. All the methods share those structures, so their agreement doesn't make such a jump a trend in etching. None has been checked against a measurement. RPBE, rev-vdW-DF2 and HSE06 are single points on the r²SCAN+rVV10 structures and lattice, and of those only rev-vdW-DF2 has dispersion. The cell keeps the untreated lattice, so a modified layer can be strained. Energies have no zero-point, thermal or spin–orbit terms, and none is a barrier."], "members": [{"member": "3.2 per nm², or 2/3 for each (1×1) cell of the unreconstructed face", "note": "Bonds cut: 1 Si–Si and 1 Si–F. It had 3 of its 4 ligands, and took 1 from other atoms. With the rest in its lowest known form it would be -0.86 eV in r²SCAN+rVV10.", "r²SCAN+rVV10": 1.18, "RPBE": 0.84, "rev-vdW-DF2": 1.16, "HSE06": 0.92}, {"member": "4.8 per nm², or 1 for each (1×1) cell of the unreconstructed face", "note": "Bonds cut: 1 Si–Si and 1 Si–F. It had 3 of its 4 ligands, and took 1 from other atoms.", "r²SCAN+rVV10": 2.23, "RPBE": 1.62, "rev-vdW-DF2": 2.24, "HSE06": 1.97}], "agreement": {"margin": 0.03, "all methods": {"on_each_member's_sign": {"agree": 2, "disagree": 0}, "on_each_pair's_order": {"agree": 1, "disagree": 0}}, "RPBE against r²SCAN+rVV10": {"on_each_member's_sign": {"agree": 2, "disagree": 0}, "on_each_pair's_order": {"agree": 1, "disagree": 0}, "mean_difference": -0.475, "mean_absolute_difference_as_percent_of_the_mean_size": 27.9, "mean_absolute_difference_in_changes_between_members_as_percent_of_their_mean_size": 25.7}, "rev-vdW-DF2 against r²SCAN+rVV10": {"on_each_member's_sign": {"agree": 2, "disagree": 0}, "on_each_pair's_order": {"agree": 1, "disagree": 0}, "mean_difference": -0.005, "mean_absolute_difference_as_percent_of_the_mean_size": 0.9, "mean_absolute_difference_in_changes_between_members_as_percent_of_their_mean_size": 2.9}, "HSE06 against r²SCAN+rVV10": {"on_each_member's_sign": {"agree": 2, "disagree": 0}, "on_each_pair's_order": {"agree": 1, "disagree": 0}, "mean_difference": -0.26, "mean_absolute_difference_as_percent_of_the_mean_size": 15.2, "mean_absolute_difference_in_changes_between_members_as_percent_of_their_mean_size": 0.0}}}]}